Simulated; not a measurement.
{"pair": "P–Pd", "atomic_numbers": [15, 46], "series": ["Short-range repulsion between P and another atom", "Short-range repulsion between Pd and another atom"], "about": "The energy of two neutral atoms as they're pushed together, over that of the separate atoms in the same method. It sets how an ion scatters and slows in plasma etching, sputtering and implantation. Each value is that of the lowest electronic state found with the nuclei at rest. A real collision can be too fast to stay in that state, and can eject electrons, and in a solid the neighbours change the last few eV.", "method": "All-electron calculations in PySCF, spin-unrestricted, with scalar relativity (spin-free X2C), Gaussian nuclei, density fitting and no spin–orbit coupling. The basis is Dyall's uncontracted all-electron triple-zeta one, to which we added even-tempered diffuse functions, and d and f functions in its gaps. It has no counterpoise correction. Of the functionals, r²SCAN is the main one, and only ωB97M-V has a term for dispersion.", "search": "At each distance r²SCAN searched the spins and the numbers of filled σ, π, δ and φ orbitals, in the like double-zeta basis, with real orbitals and the symmetry C2v. It moved one electron at a time, tried the neighbouring distances' configurations and orbitals, and tried opposite spins on the two atoms. The other methods ranked up to twelve of its configurations within 2 eV of its lowest, in that basis. Its own lowest few and each of theirs were then run in the triple-zeta basis, where each method gives its lowest. They all start from r²SCAN's orbitals, so they can miss a state that it puts higher or lacks, as where Hartree–Fock would part the two spins further, or slide into another of the same symmetry. No solution's stability was tested, so one may be a saddle point, and too high. For each free atom, up to eight within 2 eV were run in every method. A d-block atom was also run from every high-spin filling of its s and d orbitals, and of their hybrids. Under about 100 eV, Hartree–Fock then made a like search of its own for the pair, and gives the lower of its two results. MP2 and CCSD(T) weren't run on that search's states.", "correlated_methods": "CCSD(T) is unrestricted MP2 in the triple-zeta basis, plus the difference between CCSD(T) and MP2 in the double-zeta one, without its highest empty orbitals. For the pair it's the lowest over the configurations that are lowest in r²SCAN, ωB97M-V or MP2. A run with an amplitude over 0.6 has broken down, and isn't counted, for the pair or for an atom. CCSD(T) also needs the same Hartree–Fock determinant in both bases. So under 100 eV it isn't given where a jump in the difference between their MP2 correlation energies suggests otherwise, as at about 0.2% of points. MP2 and CCSD(T) correlate the outer 31 of the 61 electrons, and are given only at distances where a gap still lies between those and the rest. In MP2 tests of four heavy pairs that freeze shallow shells, that raised the repulsion by up to 4% at 20 to 110 eV, and by up to 16% at a few eV.", "formulas": "ZBL, Kr–C and Molière aren't calculations of this pair. They're the general screened Coulomb formulas that simulators of sputtering and implantation use, with the last two on Firsov's screening length, as in SDTrimSP's manual (Mutzke et al., report IPP 2019-02).", "numerical_checks": "A sample of 89 pairs was searched again, about twice as widely. Atoms with open d shells are the hardest to search, and there is one such atom in 39 of those pairs, and two in 14. Of the sample's 1845 distances, the second search was over 0.05 eV lower at 5 (at worst by 0.08 eV, for Mg–La at 2.2 Å, or 4% of its energy of 2.11 eV), and the first at 4 (at worst by 0.12 eV, for Br–Zr at 2 Å, or 7.1% of its energy of -1.67 eV). At 24 test geometries of 12 pairs, a much finer grid, exact integrals on the same density, and dropping fewer nearly dependent functions each moved r²SCAN's repulsion by at most 0.004 eV, and at most 0.7%.", "lab_check": "This sort of pair hasn't been checked against measurements, which we have only for pairs of noble gases. Pairs of noble gases missed our check against 26 curves of 14 pairs, which were fitted to the scattering of fast beams between 1954 and 1974, and mostly come from one review (Leonas, Sov. Phys. Usp. 15, 266 (1973)). At the middles of those curves, from 0.4 to 78 eV, r²SCAN's closest approach is off by a mean 5.4% (the mark was 5%, the signed mean is +3.7% and the worst 13%), CCSD(T)'s by 5.4% and the ZBL formula's by 9.7%. In its changes between pairs, of a mean 0.61 Å, r²SCAN is off by 21% (the mark was a third), with the right sign in 219 of the 222 over 0.1 Å.", "free_atoms_in_r²SCAN": {"P": {"spin": 3, "highest_filled_level_eV": -6.68}, "Pd": {"spin": 0, "highest_filled_level_eV": -4.03, "spin_in_other_methods": {"Hartree–Fock": 2}}}, "energies_eV": [{"distance_Å": 0.25, "r²SCAN": 7485.8, "LDA": 7468.8, "PBE0": 7482.8, "ωB97M-V": 7486.7, "Hartree–Fock": 7494.0, "MP2": 7490.0, "CCSD(T)": 7490.3, "ZBL": 7511.9, "Kr–C": 7427.3, "Molière": 7391.4}, {"distance_Å": 0.3, "r²SCAN": 4951.1, "LDA": 4936.2, "PBE0": 4949.0, "ωB97M-V": 4952.5, "Hartree–Fock": 4959.9, "MP2": 4955.2, "CCSD(T)": 4955.5, "ZBL": 4896.1, "Kr–C": 4878.5, "Molière": 5013.7}, {"distance_Å": 0.35, "r²SCAN": 3448.0, "LDA": 3434.7, "PBE0": 3446.1, "ωB97M-V": 3449.0, "Hartree–Fock": 3457.1, "MP2": 3452.0, "CCSD(T)": 3452.4, "ZBL": 3329.1, "Kr–C": 3335.9, "Molière": 3559.9}, {"distance_Å": 0.4, "r²SCAN": 2425.6, "LDA": 2415.6, "PBE0": 2424.2, "ωB97M-V": 2426.3, "Hartree–Fock": 2430.9, "MP2": 2427.6, "CCSD(T)": 2427.7, "ZBL": 2339.7, "Kr–C": 2351.9, "Molière": 2610.9}, {"distance_Å": 0.45, "r²SCAN": 1733.7, "LDA": 1725.5, "PBE0": 1732.7, "ωB97M-V": 1734.3, "Hartree–Fock": 1737.7, "MP2": 1734.6, "CCSD(T)": 1734.8, "ZBL": 1688.7, "Kr–C": 1699.3, "Molière": 1960.4}, {"distance_Å": 0.5, "r²SCAN": 1271.0, "LDA": 1264.0, "PBE0": 1270.4, "ωB97M-V": 1271.6, "Hartree–Fock": 1274.7, "MP2": 1271.6, "CCSD(T)": 1271.8, "ZBL": 1245.8, "Kr–C": 1252.9, "Molière": 1497.9}, {"distance_Å": 0.6, "r²SCAN": 727.8, "LDA": 722.2, "PBE0": 727.5, "ωB97M-V": 728.5, "Hartree–Fock": 731.3, "MP2": 728.3, "CCSD(T)": 728.5, "ZBL": 713.8, "Kr–C": 715.3, "Molière": 907.2}, {"distance_Å": 0.7, "r²SCAN": 443.0, "LDA": 438.6, "PBE0": 442.8, "ωB97M-V": 443.7, "Hartree–Fock": 446.2, "MP2": 443.6, "CCSD(T)": 443.7, "ZBL": 430.9, "Kr–C": 429.8, "Molière": 568.3}, {"distance_Å": 0.8, "r²SCAN": 275.2, "LDA": 271.4, "PBE0": 275.3, "ωB97M-V": 276.1, "Hartree–Fock": 279.4, "MP2": 275.8, "CCSD(T)": 276.1, "ZBL": 270.3, "Kr–C": 268.5, "Molière": 364.2}, {"distance_Å": 0.9, "r²SCAN": 165.8, "LDA": 163.0, "PBE0": 166.1, "ωB97M-V": 166.9, "Hartree–Fock": 169.0, "MP2": 166.1, "CCSD(T)": 166.6, "ZBL": 174.8, "Kr–C": 172.8, "Molière": 237.3}, {"distance_Å": 1.0, "r²SCAN": 99.06, "LDA": 97.02, "PBE0": 99.48, "ωB97M-V": 100.2, "Hartree–Fock": 101.7, "MP2": 99.39, "CCSD(T)": 99.75, "ZBL": 115.8, "Kr–C": 113.8, "Molière": 156.6}, {"distance_Å": 1.1, "r²SCAN": 59.44, "LDA": 57.83, "PBE0": 59.91, "ωB97M-V": 60.48, "Hartree–Fock": 61.82, "MP2": 59.73, "CCSD(T)": 60.07, "ZBL": 78.26, "Kr–C": 76.21, "Molière": 104.4}, {"distance_Å": 1.2, "r²SCAN": 35.66, "LDA": 34.31, "PBE0": 36.15, "ωB97M-V": 36.66, "Hartree–Fock": 38.01, "MP2": 35.89, "CCSD(T)": 36.27, "ZBL": 53.87, "Kr–C": 51.76, "Molière": 70.17}, {"distance_Å": 1.3, "r²SCAN": 21.08, "LDA": 19.88, "PBE0": 21.57, "ωB97M-V": 22.03, "Hartree–Fock": 23.51, "MP2": 21.26, "CCSD(T)": 21.69, "ZBL": 37.7, "Kr–C": 35.54, "Molière": 47.51}, {"distance_Å": 1.4, "r²SCAN": 11.93, "LDA": 10.63, "PBE0": 12.43, "ωB97M-V": 12.84, "Hartree–Fock": 14.48, "MP2": 12.08, "CCSD(T)": 12.55, "ZBL": 26.77, "Kr–C": 24.61, "Molière": 32.35}, {"distance_Å": 1.5, "r²SCAN": 6.103, "LDA": 4.774, "PBE0": 6.602, "ωB97M-V": 6.989, "Hartree–Fock": 8.763, "MP2": 6.083, "CCSD(T)": 6.616, "ZBL": 19.27, "Kr–C": 17.16, "Molière": 22.15}, {"distance_Å": 1.6, "r²SCAN": 2.384, "LDA": 1.094, "PBE0": 2.888, "ωB97M-V": 3.257, "Hartree–Fock": 5.115, "MP2": 2.284, "CCSD(T)": 2.861, "ZBL": 14.05, "Kr–C": 12.03, "Molière": 15.23}, {"distance_Å": 1.8, "r²SCAN": -1.359, "LDA": -2.459, "PBE0": -0.857, "ωB97M-V": -0.508, "Hartree–Fock": 1.355, "MP2": -1.289, "CCSD(T)": -0.83, "ZBL": 7.726, "Kr–C": 6.001, "Molière": 7.28}, {"distance_Å": 2.0, "r²SCAN": -2.539, "LDA": -3.377, "PBE0": -2.06, "ωB97M-V": -1.726, "Hartree–Fock": -0.034, "MP2": -2.106, "CCSD(T)": -1.895, "ZBL": 4.417, "Kr–C": 3.035, "Molière": 3.524}], "closest_approach": {"about": "The turning point of a head-on collision with that energy in the centre-of-mass frame, by interpolating each method's energies.", "values": [{"energy_eV": 1, "distance_Å": {"r²SCAN": 1.653, "LDA": 1.603, "PBE0": 1.675, "ωB97M-V": 1.693, "Hartree–Fock": 1.828, "MP2": 1.649, "CCSD(T)": 1.674, "ZBL": 2.589, "Kr–C": 2.332, "Molière": 2.354}, "formulas'_errors_in_%_of_r²SCAN's_distance": {"ZBL": 56.6, "Kr–C": 41.1, "Molière": 42.4}, "of_the_methods_but_Hartree–Fock": {"spread_in_%_of_r²SCAN's_distance": 5.4, "against_ZBL": "all stop the atoms closer together"}}, {"energy_eV": 3, "distance_Å": {"r²SCAN": 1.58, "LDA": 1.542, "PBE0": 1.596, "ωB97M-V": 1.609, "Hartree–Fock": 1.693, "MP2": 1.577, "CCSD(T)": 1.595, "ZBL": 2.146, "Kr–C": 2.003, "Molière": 2.045}, "formulas'_errors_in_%_of_r²SCAN's_distance": {"ZBL": 35.8, "Kr–C": 26.8, "Molière": 29.5}, "of_the_methods_but_Hartree–Fock": {"spread_in_%_of_r²SCAN's_distance": 4.2, "against_ZBL": "all stop the atoms closer together"}}, {"energy_eV": 10, "distance_Å": {"r²SCAN": 1.428, "LDA": 1.409, "PBE0": 1.436, "ωB97M-V": 1.443, "Hartree–Fock": 1.474, "MP2": 1.43, "CCSD(T)": 1.438, "ZBL": 1.712, "Kr–C": 1.653, "Molière": 1.713}, "formulas'_errors_in_%_of_r²SCAN's_distance": {"ZBL": 19.8, "Kr–C": 15.7, "Molière": 20.0}, "of_the_methods_but_Hartree–Fock": {"spread_in_%_of_r²SCAN's_distance": 2.4, "against_ZBL": "all stop the atoms closer together"}}, {"energy_eV": 30, "distance_Å": {"r²SCAN": 1.233, "LDA": 1.225, "PBE0": 1.237, "ωB97M-V": 1.24, "Hartree–Fock": 1.249, "MP2": 1.235, "CCSD(T)": 1.237, "ZBL": 1.366, "Kr–C": 1.346, "Molière": 1.42}, "formulas'_errors_in_%_of_r²SCAN's_distance": {"ZBL": 10.8, "Kr–C": 9.1, "Molière": 15.1}, "of_the_methods_but_Hartree–Fock": {"spread_in_%_of_r²SCAN's_distance": 1.2, "against_ZBL": "all stop the atoms closer together"}}, {"energy_eV": 100, "distance_Å": {"r²SCAN": 0.998, "LDA": 0.994, "PBE0": 0.999, "ωB97M-V": 1.0, "Hartree–Fock": 1.003, "MP2": 0.999, "CCSD(T)": 1.0, "ZBL": 1.037, "Kr–C": 1.032, "Molière": 1.111}, "formulas'_errors_in_%_of_r²SCAN's_distance": {"ZBL": 3.9, "Kr–C": 3.4, "Molière": 11.3}, "of_the_methods_but_Hartree–Fock": {"spread_in_%_of_r²SCAN's_distance": 0.6, "against_ZBL": "all stop the atoms closer together"}}, {"energy_eV": 300, "distance_Å": {"r²SCAN": 0.782, "LDA": 0.779, "PBE0": 0.782, "ωB97M-V": 0.783, "Hartree–Fock": 0.785, "MP2": 0.783, "CCSD(T)": 0.783, "ZBL": 0.777, "Kr–C": 0.776, "Molière": 0.845}, "formulas'_errors_in_%_of_r²SCAN's_distance": {"ZBL": -0.7, "Kr–C": -0.8, "Molière": 8.0}, "of_the_methods_but_Hartree–Fock": {"spread_in_%_of_r²SCAN's_distance": 0.4, "against_ZBL": "all stop the atoms farther apart"}}, {"energy_eV": 1000, "distance_Å": {"r²SCAN": 0.541, "LDA": 0.54, "PBE0": 0.541, "ωB97M-V": 0.541, "Hartree–Fock": 0.542, "MP2": 0.541, "CCSD(T)": 0.541, "ZBL": 0.538, "Kr–C": 0.539, "Molière": 0.58}, "formulas'_errors_in_%_of_r²SCAN's_distance": {"ZBL": -0.6, "Kr–C": -0.4, "Molière": 7.1}, "of_the_methods_but_Hartree–Fock": {"spread_in_%_of_r²SCAN's_distance": 0.2, "against_ZBL": "all stop the atoms farther apart"}}, {"energy_eV": 3000, "distance_Å": {"r²SCAN": 0.3696, "LDA": 0.369, "PBE0": 0.3695, "ωB97M-V": 0.3696, "Hartree–Fock": 0.3699, "MP2": 0.3697, "CCSD(T)": 0.3698, "ZBL": 0.3643, "Kr–C": 0.3648, "Molière": 0.3771}, "formulas'_errors_in_%_of_r²SCAN's_distance": {"ZBL": -1.4, "Kr–C": -1.3, "Molière": 2.0}, "of_the_methods_but_Hartree–Fock": {"spread_in_%_of_r²SCAN's_distance": 0.2, "against_ZBL": "all stop the atoms farther apart"}}]}, "momentum_transfer_cross_section": {"about": "The classical scattering integral of 1 − cos θ over the impact area, at that energy in the centre-of-mass frame, by our own quadrature. A calculated curve counts only where it's positive, so the pair's attraction is left out. The nuclear stopping is the energy that the moving atom loses to one at rest, integrated over the impact area, and so is that area times half its loss in a head-on collision. It's for the elements' mean masses, and leaves out electronic stopping.", "values": [{"energy_eV": 100, "area_Å²": {"r²SCAN": 3.6, "LDA": 3.58, "PBE0": 3.61, "ωB97M-V": 3.62, "Hartree–Fock": 3.63, "MP2": 3.61, "CCSD(T)": 3.61, "ZBL": 4.0, "Kr–C": 3.96, "Molière": 4.52}, "formulas'_errors_in_%_of_r²SCAN's_area": {"ZBL": 11.1, "Kr–C": 9.8, "Molière": 25.5}, "nuclear_stopping": {"P on Pd": {"energy_in_the_laboratory_eV": 129, "eV_Å²": {"r²SCAN": 162.0, "ZBL": 180.0}}, "Pd on P": {"energy_in_the_laboratory_eV": 444, "eV_Å²": {"r²SCAN": 558.0, "ZBL": 620.0}}}}, {"energy_eV": 300, "area_Å²": {"r²SCAN": 2.3, "LDA": 2.29, "PBE0": 2.3, "ωB97M-V": 2.3, "Hartree–Fock": 2.31, "MP2": 2.3, "CCSD(T)": 2.3, "ZBL": 2.32, "Kr–C": 2.31, "Molière": 2.73}, "formulas'_errors_in_%_of_r²SCAN's_area": {"ZBL": 0.9, "Kr–C": 0.6, "Molière": 18.6}, "nuclear_stopping": {"P on Pd": {"energy_in_the_laboratory_eV": 387, "eV_Å²": {"r²SCAN": 311.0, "ZBL": 314.0}}, "Pd on P": {"energy_in_the_laboratory_eV": 1331, "eV_Å²": {"r²SCAN": 1070.0, "ZBL": 1080.0}}}}, {"energy_eV": 1000, "area_Å²": {"r²SCAN": 1.19, "LDA": 1.18, "PBE0": 1.19, "ωB97M-V": 1.19, "Hartree–Fock": 1.19, "MP2": 1.19, "CCSD(T)": 1.19, "ZBL": 1.16, "Kr–C": 1.17, "Molière": 1.37}, "formulas'_errors_in_%_of_r²SCAN's_area": {"ZBL": -2.2, "Kr–C": -2.1, "Molière": 15.5}, "nuclear_stopping": {"P on Pd": {"energy_in_the_laboratory_eV": 1291, "eV_Å²": {"r²SCAN": 537.0, "ZBL": 525.0}}, "Pd on P": {"energy_in_the_laboratory_eV": 4436, "eV_Å²": {"r²SCAN": 1840.0, "ZBL": 1800.0}}}}, {"energy_eV": 3000, "area_Å²": {"r²SCAN": 0.575, "LDA": 0.573, "PBE0": 0.575, "ωB97M-V": 0.575, "Hartree–Fock": 0.576, "MP2": 0.575, "CCSD(T)": 0.575, "ZBL": 0.561, "Kr–C": 0.563, "Molière": 0.629}, "formulas'_errors_in_%_of_r²SCAN's_area": {"ZBL": -2.5, "Kr–C": -2.0, "Molière": 9.5}, "nuclear_stopping": {"P on Pd": {"energy_in_the_laboratory_eV": 3873, "eV_Å²": {"r²SCAN": 778.0, "ZBL": 759.0}}, "Pd on P": {"energy_in_the_laboratory_eV": 13307, "eV_Å²": {"r²SCAN": 2670.0, "ZBL": 2610.0}}}}]}, "electronic_states": {"about": "In r²SCAN. The screening is the energy as a share of the bare nuclei's repulsion. The spin is the excess of electrons with one spin over those with the other, or 2S. Where S² is well over S(S + 1), the determinant mixes several spin states, and its spin needn't be the true ground state's. Other methods' spins are given where their lowest configuration's differs. A dipole is positive if the second atom's end is. The next configuration's energy is over the lowest's, and is given only where one that was run lies within 1 eV. It has to differ in its numbers of σ, π, δ or φ electrons, or of doubly filled orbitals.", "values": [{"distance_Å": 0.25, "screening": 0.188, "electrons": "24 σ, 28 π, 9 δ", "spin": 1, "S²": 0.75, "highest_filled_level_eV": -7.23, "dipole_D": -0.8, "spin_in_other_methods": {"LDA": 3}, "next_configuration_eV": 0.12, "starts_tried": 15}, {"distance_Å": 0.3, "screening": 0.149, "electrons": "25 σ, 27 π, 9 δ", "spin": 3, "S²": 3.88, "highest_filled_level_eV": -6.09, "dipole_D": -1.63, "spin_in_other_methods": {"ωB97M-V": 1, "Hartree–Fock": 1, "MP2": 1, "CCSD(T)": 1}, "next_configuration_eV": 0.41, "starts_tried": 14}, {"distance_Å": 0.35, "screening": 0.121, "electrons": "26 σ, 27 π, 8 δ", "spin": 1, "S²": 0.8, "highest_filled_level_eV": -6.55, "dipole_D": -1.62, "next_configuration_eV": 0.38, "starts_tried": 7}, {"distance_Å": 0.4, "screening": 0.0977, "electrons": "26 σ, 27 π, 8 δ", "spin": 1, "S²": 0.77, "highest_filled_level_eV": -6.29, "dipole_D": -1.72, "next_configuration_eV": 0.34, "starts_tried": 6}, {"distance_Å": 0.45, "screening": 0.0785, "electrons": "25 σ, 28 π, 8 δ", "spin": 1, "S²": 0.76, "highest_filled_level_eV": -6.23, "dipole_D": 0.19, "next_configuration_eV": 0.49, "starts_tried": 6}, {"distance_Å": 0.5, "screening": 0.064, "electrons": "25 σ, 28 π, 8 δ", "spin": 1, "S²": 0.76, "highest_filled_level_eV": -6.44, "dipole_D": 0.86, "starts_tried": 6}, {"distance_Å": 0.6, "screening": 0.0439, "electrons": "25 σ, 28 π, 8 δ", "spin": 1, "S²": 0.76, "highest_filled_level_eV": -6.25, "dipole_D": 2.2, "starts_tried": 7}, {"distance_Å": 0.7, "screening": 0.0312, "electrons": "25 σ, 28 π, 8 δ", "spin": 1, "S²": 0.76, "highest_filled_level_eV": -6.59, "dipole_D": 2.95, "starts_tried": 7}, {"distance_Å": 0.8, "screening": 0.0222, "electrons": "26 σ, 27 π, 8 δ", "spin": 1, "S²": 0.76, "highest_filled_level_eV": -5.13, "dipole_D": 4.3, "next_configuration_eV": 0.88, "starts_tried": 12}, {"distance_Å": 0.9, "screening": 0.015, "electrons": "27 σ, 26 π, 8 δ", "spin": 3, "S²": 3.76, "highest_filled_level_eV": -4.85, "dipole_D": -0.41, "next_configuration_eV": 0.67, "starts_tried": 12}, {"distance_Å": 1.0, "screening": 0.00997, "electrons": "27 σ, 26 π, 8 δ", "spin": 3, "S²": 3.76, "highest_filled_level_eV": -5.1, "dipole_D": -0.24, "starts_tried": 11}, {"distance_Å": 1.1, "screening": 0.00658, "electrons": "27 σ, 26 π, 8 δ", "spin": 3, "S²": 3.76, "highest_filled_level_eV": -5.36, "dipole_D": 0.17, "starts_tried": 11}, {"distance_Å": 1.2, "screening": 0.00431, "electrons": "27 σ, 26 π, 8 δ", "spin": 3, "S²": 3.76, "highest_filled_level_eV": -5.13, "dipole_D": 0.59, "next_configuration_eV": 0.8, "starts_tried": 12}, {"distance_Å": 1.3, "screening": 0.00276, "electrons": "27 σ, 26 π, 8 δ", "spin": 3, "S²": 3.76, "highest_filled_level_eV": -4.99, "dipole_D": 0.96, "spin_in_other_methods": {"LDA": 1}, "next_configuration_eV": 0.44, "starts_tried": 12}, {"distance_Å": 1.4, "screening": 0.00168, "electrons": "27 σ, 26 π, 8 δ", "spin": 3, "S²": 3.76, "highest_filled_level_eV": -4.92, "dipole_D": 1.24, "spin_in_other_methods": {"LDA": 1}, "next_configuration_eV": 0.21, "starts_tried": 14}, {"distance_Å": 1.5, "screening": 0.000921, "electrons": "27 σ, 26 π, 8 δ", "spin": 3, "S²": 3.76, "highest_filled_level_eV": -4.91, "dipole_D": 1.48, "spin_in_other_methods": {"LDA": 1, "MP2": 1, "CCSD(T)": 1}, "next_configuration_eV": 0.09, "starts_tried": 16}, {"distance_Å": 1.6, "screening": 0.000384, "electrons": "27 σ, 26 π, 8 δ", "spin": 3, "S²": 3.76, "highest_filled_level_eV": -4.93, "dipole_D": 1.7, "spin_in_other_methods": {"LDA": 1, "MP2": 1, "CCSD(T)": 1}, "next_configuration_eV": 0.04, "starts_tried": 17}, {"distance_Å": 1.8, "screening": -0.000246, "electrons": "27 σ, 26 π, 8 δ", "spin": 3, "S²": 3.76, "highest_filled_level_eV": -5.01, "dipole_D": 2.08, "spin_in_other_methods": {"LDA": 1, "MP2": 1, "CCSD(T)": 1}, "next_configuration_eV": 0.07, "starts_tried": 17}, {"distance_Å": 2.0, "screening": -0.000511, "electrons": "27 σ, 26 π, 8 δ", "spin": 3, "S²": 3.76, "highest_filled_level_eV": -5.13, "dipole_D": 2.34, "spin_in_other_methods": {"LDA": 1, "MP2": 1}, "next_configuration_eV": 0.21, "starts_tried": 17}]}, "convergence_with_the_basis": [{"distance_Å": 0.35, "r²SCAN_eV": {"double_zeta": 3478.0, "triple_zeta": 3448.0, "quadruple_zeta": 3444.8}, "triple_over_quadruple_in_%": 0.1}, {"distance_Å": 0.8, "r²SCAN_eV": {"double_zeta": 278.6, "triple_zeta": 275.2, "quadruple_zeta": 274.7}, "triple_over_quadruple_in_%": 0.2}, {"distance_Å": 1.2, "r²SCAN_eV": {"double_zeta": 36.58, "triple_zeta": 35.66, "quadruple_zeta": 35.57}, "triple_over_quadruple_in_%": 0.3}, {"distance_Å": 1.6, "r²SCAN_eV": {"double_zeta": 2.714, "triple_zeta": 2.384, "quadruple_zeta": 2.346}, "triple_over_quadruple_in_%": 1.6}], "against_VASP": {"about": "How close VASP's PAW files can come. These are other runs than those above: r²SCAN without spin and with Fermi smearing of 0.3 eV, for the pair and its atoms, so that both codes treat spin and occupations alike. The values are free energies. VASP had its PBE-made files, a cubic box of 11 Å and the stated cutoff. Its error is against PySCF with all electrons, and includes those of its frozen cores, its overlapping spheres, its cutoff and its box, and that of PySCF's basis. The box's reached 3.5% in tests with Cs, at 3 eV. VASP's error is given as a percentage only where the all-electron repulsion is over 3 eV. A null is a run that didn't converge or finish, as VASP's may not where its spheres overlap far.", "values": [{"distance_Å": 0.9, "all_electrons_eV": 165.0, "VASP_eV": {"P and Pd at 400 eV": 86.1, "P and Pd_pv at 400 eV": 109.0, "P_h and Pd_sv_GW at 900 eV": 122.9}, "error_in_%": {"P and Pd at 400 eV": -47.8, "P and Pd_pv at 400 eV": -33.9, "P_h and Pd_sv_GW at 900 eV": -25.5}}, {"distance_Å": 1.0, "all_electrons_eV": 98.5, "VASP_eV": {"P and Pd at 400 eV": 58.5, "P and Pd_pv at 400 eV": 71.36, "P_h and Pd_sv_GW at 900 eV": 81.69}, "error_in_%": {"P and Pd at 400 eV": -40.6, "P and Pd_pv at 400 eV": -27.5, "P_h and Pd_sv_GW at 900 eV": -17.1}}, {"distance_Å": 1.1, "all_electrons_eV": 58.91, "VASP_eV": {"P and Pd at 400 eV": 40.16, "P and Pd_pv at 400 eV": 47.07, "P_h and Pd_sv_GW at 900 eV": 53.16}, "error_in_%": {"P and Pd at 400 eV": -31.8, "P and Pd_pv at 400 eV": -20.1, "P_h and Pd_sv_GW at 900 eV": -9.8}}, {"distance_Å": 1.2, "all_electrons_eV": 34.98, "VASP_eV": {"P and Pd at 400 eV": 27.3, "P and Pd_pv at 400 eV": 30.7, "P_h and Pd_sv_GW at 900 eV": 33.35}, "error_in_%": {"P and Pd at 400 eV": -22.0, "P and Pd_pv at 400 eV": -12.2, "P_h and Pd_sv_GW at 900 eV": -4.7}}, {"distance_Å": 1.3, "all_electrons_eV": 20.16, "VASP_eV": {"P and Pd at 400 eV": 17.63, "P and Pd_pv at 400 eV": 19.12, "P_h and Pd_sv_GW at 900 eV": 19.78}, "error_in_%": {"P and Pd at 400 eV": -12.6, "P and Pd_pv at 400 eV": -5.2, "P_h and Pd_sv_GW at 900 eV": -1.9}}, {"distance_Å": 1.4, "all_electrons_eV": 10.83, "VASP_eV": {"P and Pd at 400 eV": 10.2, "P and Pd_pv at 400 eV": 10.82, "P_h and Pd_sv_GW at 900 eV": 10.73}, "error_in_%": {"P and Pd at 400 eV": -5.8, "P and Pd_pv at 400 eV": -0.1, "P_h and Pd_sv_GW at 900 eV": -0.9}}, {"distance_Å": 1.5, "all_electrons_eV": 4.881, "VASP_eV": {"P and Pd at 400 eV": 4.776, "P and Pd_pv at 400 eV": 5.046, "P_h and Pd_sv_GW at 900 eV": 4.829}, "error_in_%": {"P and Pd at 400 eV": -2.2, "P and Pd_pv at 400 eV": 3.4, "P_h and Pd_sv_GW at 900 eV": -1.1}}, {"distance_Å": 1.6, "all_electrons_eV": 1.107, "VASP_eV": {"P and Pd at 400 eV": 1.081, "P and Pd_pv at 400 eV": 1.21, "P_h and Pd_sv_GW at 900 eV": 1.067}}, {"distance_Å": 1.8, "all_electrons_eV": -2.625, "VASP_eV": {"P and Pd at 400 eV": -2.679, "P and Pd_pv at 400 eV": -2.638, "P_h and Pd_sv_GW at 900 eV": -2.648}}, {"distance_Å": 2.0, "all_electrons_eV": -3.702, "VASP_eV": {"P and Pd at 400 eV": -3.768, "P and Pd_pv at 400 eV": -3.732, "P_h and Pd_sv_GW at 900 eV": -3.717}}, {"distance_Å": 2.2, "all_electrons_eV": -3.648, "VASP_eV": {"P and Pd at 400 eV": -3.707, "P and Pd_pv at 400 eV": -3.67, "P_h and Pd_sv_GW at 900 eV": -3.658}}]}, "run_times": ["a free atom's levels in PySCF, in r²SCAN and then Hartree–Fock, to choose its frozen core, 2 runs (1 atoms): 3 to 4 s each on 16 vCPUs (AMD EPYC).", "all-electron runs of a free atom in PySCF: a search of its configurations in r²SCAN, and then LDA, PBE0, ωB97M-V, Hartree–Fock, MP2 and CCSD(T), 2 runs (1 atoms): 10 to 96 s each on 16 vCPUs (AMD EPYC).", "all-electron runs of the pair at each distance in PySCF: a search of its configurations in r²SCAN, and then LDA, PBE0, ωB97M-V, Hartree–Fock, MP2 and CCSD(T) (2 atoms): 2,822 s on 32 vCPUs (AMD EPYC).", "a search of the pair's configurations, in all-electron Hartree–Fock in PySCF (2 atoms): 438 s on 16 vCPUs (Intel Xeon).", "all-electron runs of a free atom in PySCF, from each high-spin filling of its s and d orbitals: r²SCAN, LDA, PBE0, ωB97M-V, Hartree–Fock, MP2 and CCSD(T) (1 atoms): 70 s on 16 vCPUs (AMD EPYC).", "all-electron r²SCAN single points without spin in PySCF, of the pair and its atoms (2 atoms): 52 s on 16 vCPUs (AMD EPYC)."]}